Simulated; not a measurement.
{"formula": "Hf2Rh5Sb", "space_group": "Pbam", "property": "electric field gradients and quadrupole couplings", "method": {"name": "r²SCAN", "program": "dft", "known_error": "In our tests on 74 crystals, 83 quadrupole couplings of various elements lay typically 10% from the measured ones, and within 25% four times in five, though small ones can be far off."}, "notes": ["The gradients are for atoms at rest. Vzz is the tensor's principal value of largest size. A coupling is the size of eQVzz/h, for the isotope's tabulated quadrupole moment Q (Stone, IAEA, INDC(NDS)-0833, 2021). A site's number counts its element's sites in the structure's order.", "Spin–orbit coupling is left out, which can move the gradients at and beside Hf and Sb. In our tests it moved some heavy elements' by next to nothing, and Bi's in Bi₂Se₃ by over half."], "caution": "Some of these results are doubtful; see the notes after them.", "values": {"sites": {"Hf": {"Vzz_1e21_V_per_m2": -7.67, "asymmetry": 0.33, "isotope": "177Hf", "quadrupole_coupling_size_MHz": 625, "highest_NQR_line_MHz": 133}, "Rh1": {"Vzz_1e21_V_per_m2": -6.14, "asymmetry": 0.98}, "Rh2": {"Vzz_1e21_V_per_m2": 3.89, "asymmetry": 0.6}, "Rh3": {"Vzz_1e21_V_per_m2": -5.89, "asymmetry": 0.27}, "Sb": {"Vzz_1e21_V_per_m2": 11.1, "asymmetry": 0.37, "Vzz_axis": "at 75° to its shortest bond (to Rh)", "isotope": "121Sb", "quadrupole_coupling_size_MHz": 145, "highest_NQR_line_MHz": 42.5}}}, "structure": {"cell": {"a": 5.611, "b": 10.966, "c": 4.116}, "sites": [["Hf", "4g", 0.1741, 0.1442, 0], ["Rh", "2b", 0, 0, 0.5], ["Rh", "4g", 0.1974, 0.3887, 0], ["Rh", "4h", 0.0663, 0.7458, 0.5], ["Sb", "2d", 0, 0.5, 0.5]], "relaxed_in": "r²SCAN", "starting_structure": "a calculated one from the Alexandria database"}, "ground_state": {"method": "r²SCAN", "program": "dft", "energy_above_hull_meV_per_atom": 0, "magnetic_order": "none"}, "notes_on_the_results": {"notes": ["By Löwdin's projections, Sb's p orbital along the axis of Vzz holds 1.08 electrons, and the two across it 1.14 each on average. These counts move charge from anions to cations, so they compare only between sites with like neighbours, and to about 0.03 electron. In our tests an imbalance of under 0.2 electron followed the gradient poorly.", "At Hf, Rh1, Rh2 and Rh3, a coarser mesh of k-points may change the gradient by up to a quarter, or by 0.04 × 10²¹ V/m² where it is small.", "Where the asymmetry is near 1, Vzz's sign and axis say little.", "The remaining notes are on the crystal's structure and ground state.", "The ground state's bands, in r²SCAN, touch or overlap only slightly, and that functional can close a real gap."]}, "run_times": {"this_property": ["r²SCAN single point with electric field gradients, 2 runs (16 atoms): 15 s (378 k-points) and 45 s (704 k-points) on 16 vCPUs.", "r²SCAN single point (16 atoms, 378 k-points): 45 s on 16 vCPUs (Intel Xeon).", "Together these used 28 vCPU-minutes."]}}